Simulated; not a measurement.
{"property": "core-level binding energies and their shifts (XPS)", "surface": "α-cristobalite SiO₂(101) with 4.9 single silanols per nm²", "species": "What this step leaves on the surface.", "step": "Next cycle's ligand exchange, on α-cristobalite SiO₂(101) with 4.9 single silanols per nm²: first HfCl₄ binds at O–H and loses Cl as HCl; then H₂O replaces the grafted group's Cl with OH, releasing HCl (three times); and in this step SiH(NMe₂)₃ binds at the grafted group's O–H and loses NMe₂ as HNMe₂", "equation": "Hf–O–H* + SiH(NMe₂)₃ → Hf–O–SiH(NMe₂)₂* + HNMe₂", "notation": "A star marks what is bound to the surface. The atoms before a grafted atom count the surface's hydrogens that its ligands have taken, and it may be bonded to more. NMe₂ is dimethylamido.", "molecules": ["HfCl₄, hafnium tetrachloride", "H₂O, water", "SiH(NMe₂)₃, tris(dimethylamino)silane (3DMAS)", "HNMe₂, dimethylamine"], "structure_from": "r²SCAN+rVV10 in our DFT code relaxed it, after a search with a learned potential. In that functional the step's energy is -1.42 eV, where a negative one is downhill. That doesn't show that the step occurs, and the product may have lower forms.", "series": ["Core levels after a step on α-cristobalite SiO₂(101) with 4.9 single silanols per nm²: first HfCl₄ binds at O–H and loses Cl as HCl; then H₂O replaces the grafted group's Cl with OH, releasing HCl (three times); and in this step a precursor of Si binds at the grafted group's O–H and loses NMe₂ as HNMe₂, changing the rest of the precursor", "Core levels after a step on α-cristobalite SiO₂(101) with 4.9 single silanols per nm², at a grafted M–OH: SiH(NMe₂)₃ binds at O–H and loses NMe₂ as HNMe₂, changing the hydroxide or amide that is grafted beneath"], "slab": "The slab was cut from the bulk crystal, with two sheets of tetrahedra. Its lowest layers are held at the bulk's places, and their cut bonds are capped with H. Its top was annealed with the learned potential PET-MAD-S 1.6, and r²SCAN+rVV10 then chose among several forms. Here its cell has 67 O, 33 Si, 30 H, Hf, 4 C and 2 N in all, on 1.63 nm², which makes 0.61 of the added species per nm².", "definition": "A binding energy is the energy that takes one electron out of that atom's core shell, with the other electrons relaxed and the nuclei held, as in the main line of an X-ray photoelectron spectrum (XPS). It counts from the clean face's vacuum level, with the substrate's own lines held where they are on the clean face, as spectra are aligned in practice. A measured spectrum counts from the sample's Fermi level, and so lies several eV lower, so it's the distances between the lines here, the substrate's included, that compare with one. A shift is this line less the other, so that a positive one is a higher binding energy. Its initial-state part is the change in the depth of the shell's Kohn–Sham level without a hole, and its final-state part is the rest, which is negative where the hole is better screened. Satellites, multiplets and vibrations are left out.", "method": "Plane-wave PAW DFT in VASP 6.6.1, in r²SCAN, HSE06 and PBEsol, all on that one structure, with a cutoff of 450 eV, real-space projectors, Gaussian smearing of 0.05 eV, the Γ point, and the Coulomb kernel cut off across the vacuum. The PAW files are O, Si_GW, H, Hf_sv_GW, C and N_GW. Each energy is the difference of two self-consistent total energies, with and without the hole (ΔSCF). The hole is spherical and has no spin, and the rest of the core is frozen. The runs have no spin. The electron leaves the slab. Our own classical correction turns the thin slab, with a hole in every cell, into a thick solid with one hole. It treats the hole as a charge in a layered dielectric (after Komsa and Pasquarello, Phys. Rev. Lett. 110, 095505, 2013), whose permittivity is the slab's own answer to a field in r²SCAN. With a hole the bands' fillings are held, with few or no empty bands, so VASP's warnings of too few bands and of their order are expected. The energy is minimised until a step gains under 3 meV, or for at most 16 steps (twice, if those still gain over 30), in PBEsol from the ground state's orbitals, and then in each other functional from the last one's. That aims at the state which grows out of the ground state, though where the hole pulls an empty level down, electrons can drift into it. Charges are Bader's, from critic2, and count the hole's own. They're only a rough guide to a shift, since a hole makes its atom's basin swell, and the border between two atoms of one element moves easily. So a species' gain of Bader electrons overstates what the hole draws from the slab, most of all where its atom is bonded to the surface. A bond here is a distance within about 0.4 Å of the sum of two covalent radii. For H that is 0.3 Å, so a line's fragment may be named without an H that bridges to the surface.", "scale": "The calculation gives only differences, so each functional is made to match one measured line of each element, which no shift depends on: Hf 4f7/2 at 14.2 eV from the Fermi level in hafnium (as given by the X-Ray Data Booklet), with HSE06 made to match r²SCAN on HfCl4 gas instead; Si 2p3/2 at 107.1 eV in SiH4 gas (our estimate from the 107.3 eV that Ozaki et al., 2016 give for Si 2p, which we take for the doublet's centre); O 1s at 539.9 eV in H2O gas (as given by Ozaki et al., 2016); N 1s at 405.52 eV in NH3 gas (as given by Jana and Herbert, 2023); C 1s at 290.84 eV in CH4 gas (as given by Wang and Chong, 2025). ", "known_errors": "Our lab check was on OH, water and small molecules on oxides, half of them on TiO₂. r²SCAN missed 14 measured shifts between two lines of one element in one sample by 0.30 eV on average, or 11% of their mean size (HSE06 by 0.31 eV and PBEsol by 0.29 eV), and by 1.1 at most, and had the right sign in 14 of the 14 of 0.2 eV or more. It missed 4 distances between lines of unlike elements by 0.34 eV on average, or 0.16% (HSE06 by 0.26 eV and PBEsol by 0.53 eV), and by 0.5 at most. That met our own marks. It had no case like this one, with such a species on this sort of substrate, so these values' errors may be larger. A transition metal's own line in a compound is less sure: r²SCAN missed 6 measured shifts of Ti, Cr, Fe and Co between gases by 0.45 eV on average, or 18% (HSE06 by 0.30 eV). The scale of Hf is set in a metallic crystal, and carries over to other materials less well. On such scales r²SCAN's binding energies of gases were off from measurements by -0.1 to +0.1 eV for Sn, -1.2 to -0.3 eV for Ti, -1.1 to -0.3 eV for Cr, +0.3 to +0.4 eV for Fe and +0.2 to +0.9 eV for Co (at most 0.3%), and no other element was tested. A distance between such a line and another element's has that error too, and shifts between like compounds should be surer. On the molecules by which we chose the PAW files, r²SCAN's shifts differed on average from those of all-electron PySCF, whose whole core relaxes, by 0.04 eV for Hf (2%; 3 molecules; 0.25 eV in the final-state part alone), 0.18 eV for Si (7%; 6 molecules; 0.11 eV in the final-state part alone), 0.03 eV for O (2%; 8 molecules; 0.05 eV in the final-state part alone), 0.04 eV for N (1%; 8 molecules; 0.02 eV in the final-state part alone) and 0.05 eV for C (1%; 10 molecules; 0.03 eV in the final-state part alone). In tests on a few insulators and semiconductors, a line moved by 0.03 eV on average and 0.16 at most with the holes twice as far apart, at the same coverage (21 holes, in PBEsol); by 0.03 eV on average and 0.10 at most with a thicker slab (9 holes, in PBEsol); by 0.01 eV on average and 0.08 at most with a finer k-mesh (15 holes, in PBEsol); by 0.03 eV on average and 0.13 at most with a cutoff of 600 eV and exact projectors (9 holes, in r²SCAN). Between our thin slabs of one compound, the distance of the substrate's own lines from each other varies by up to about 0.4 eV (0.7 in SrTiO₃). No shift of a surface species from a free molecule was checked against measurements, and such a one also has the error of the face's vacuum level. The lines are for this coverage, and include the field of the species in the other cells. In three PBEsol tests outside metals, a quarter of the coverage moved a line by 0.14 to 0.37 eV, or 14 to 27% of the species' change to the vacuum level. A line also depends on its structure: bonds 0.02 Å shorter moved one molecule's Hf 4f by 0.22 eV.", "substrate": {"about": "Its own lines are of a hole on one atom near the clean slab's middle, which is only 4 Å under its outermost atoms, moved by their initial-state shifts to the mean of that element's atoms there.", "binding_energy_eV": {"Si 2p3/2": {"r²SCAN": 108.64, "HSE06": 108.69, "PBEsol": 108.4}, "O 1s": {"r²SCAN": 537.97, "HSE06": 537.95, "PBEsol": 537.94}}, "electronic_permittivity_in_the_slab's_middle_in_r²SCAN": 2.2, "change_of_the_vacuum_level_from_the_clean_face's_in_r²SCAN_eV": -0.85}, "lines": [{"line": "Hf 4f7/2", "atom": "Hf1", "which_is": "Hf in C4H15HfN2O3Si, bonded to 3 O and N, and to 2 O of the surface", "atoms_like_it_with_itself": 1, "bond_lengths_ang": {"O": [1.93, 2.05, 2.06], "N": [2.48], "surface O": [1.96, 2.39]}, "height_over_the_clean_face's_outermost_heavy_atom_ang": 1.3, "binding_energy_eV": {"r²SCAN": 22.57, "HSE06": 22.57, "PBEsol": 22.19}, "shifts": [{"from": "free HfCl4's Hf bonded to 4 Cl", "eV": {"r²SCAN": -1.7, "HSE06": -1.7, "PBEsol": -1.7}, "initial-state_part_in_r²SCAN_eV": -1.33, "final-state_part_in_r²SCAN_eV": -0.37}], "in_r²SCAN": {"bader_charge_without_and_with_the_hole_e": [2.64, 2.8], "species'_gain_of_bader_electrons_with_the_hole": 0.29, "correction_for_the_hole's_images_already_included_eV": 2.23}}, {"line": "Si 2p3/2", "atom": "Si2", "which_is": "Si in C4H15HfN2O3Si, bonded to H, O and 2 N", "atoms_like_it_with_itself": 1, "bond_lengths_ang": {"H": [1.48], "O": [1.62], "N": [1.69, 1.8]}, "height_over_the_clean_face's_outermost_heavy_atom_ang": 2.8, "binding_energy_eV": {"r²SCAN": 107.15, "HSE06": 107.22, "PBEsol": 107.03}, "shifts": [{"from": "the substrate's own line", "eV": {"r²SCAN": -1.49, "HSE06": -1.47, "PBEsol": -1.37}, "initial-state_part_in_r²SCAN_eV": -1.16, "final-state_part_in_r²SCAN_eV": -0.33}, {"from": "free SiH(NMe2)3's Si bonded to H and 3 N", "eV": {"r²SCAN": 0.99, "HSE06": 1.01, "PBEsol": 0.94}, "initial-state_part_in_r²SCAN_eV": 1.48, "final-state_part_in_r²SCAN_eV": -0.49}], "in_r²SCAN": {"bader_charge_without_and_with_the_hole_e": [2.98, 2.81], "species'_gain_of_bader_electrons_with_the_hole": 0.1, "correction_for_the_hole's_images_already_included_eV": 2.33}}, {"line": "O 1s", "atom": "O3", "which_is": "O in C4H15HfN2O3Si, bonded to H and Hf", "atoms_like_it_with_itself": 2, "bond_lengths_ang": {"H": [0.96], "Hf": [1.93]}, "height_over_the_clean_face's_outermost_heavy_atom_ang": 2.6, "binding_energy_eV": {"r²SCAN": 537.59, "HSE06": 537.56, "PBEsol": 537.61}, "shifts": [{"from": "the substrate's own line", "eV": {"r²SCAN": -0.38, "HSE06": -0.39, "PBEsol": -0.33}, "initial-state_part_in_r²SCAN_eV": -0.39, "final-state_part_in_r²SCAN_eV": 0.01}, {"from": "free H2O's O bonded to 2 H", "eV": {"r²SCAN": -2.31, "HSE06": -2.34, "PBEsol": -2.29}, "initial-state_part_in_r²SCAN_eV": 0.2, "final-state_part_in_r²SCAN_eV": -2.51}], "in_r²SCAN": {"bader_charge_without_and_with_the_hole_e": [-1.3, -0.8], "species'_gain_of_bader_electrons_with_the_hole": 0.14, "correction_for_the_hole's_images_already_included_eV": 2.29}}, {"line": "N 1s", "atom": "N4", "which_is": "N in C4H15HfN2O3Si, bonded to 2 C and Si", "atoms_like_it_with_itself": 1, "bond_lengths_ang": {"C": [1.45, 1.45], "Si": [1.69]}, "height_over_the_clean_face's_outermost_heavy_atom_ang": 2.5, "binding_energy_eV": {"r²SCAN": 404.31, "HSE06": 404.34, "PBEsol": 404.42}, "shifts": [{"from": "free SiH(NMe2)3's N bonded to 2 C and Si", "eV": {"r²SCAN": 0.56, "HSE06": 0.55, "PBEsol": 0.51}, "initial-state_part_in_r²SCAN_eV": 1.12, "final-state_part_in_r²SCAN_eV": -0.56}], "in_r²SCAN": {"bader_charge_without_and_with_the_hole_e": [-1.58, -1.35], "species'_gain_of_bader_electrons_with_the_hole": 0.08, "correction_for_the_hole's_images_already_included_eV": 2.33}}, {"line": "C 1s", "atom": "C5", "which_is": "C in C4H15HfN2O3Si, bonded to 3 H and N", "atoms_like_it_with_itself": 1, "bond_lengths_ang": {"H": [1.09, 1.09, 1.1], "N": [1.45]}, "height_over_the_clean_face's_outermost_heavy_atom_ang": 1.2, "binding_energy_eV": {"r²SCAN": 291.01, "HSE06": 291.02, "PBEsol": 290.93}, "shifts": [{"from": "free SiH(NMe2)3's C bonded to 3 H and N", "eV": {"r²SCAN": -0.12, "HSE06": -0.12, "PBEsol": -0.18}, "initial-state_part_in_r²SCAN_eV": 0.6, "final-state_part_in_r²SCAN_eV": -0.72}], "in_r²SCAN": {"bader_charge_without_and_with_the_hole_e": [0.4, -0.76], "species'_gain_of_bader_electrons_with_the_hole": 0.05, "correction_for_the_hole's_images_already_included_eV": 2.24}}, {"line": "C 1s", "atom": "C6", "which_is": "C in C4H15HfN2O3Si, bonded to 3 H and N", "atoms_like_it_with_itself": 3, "bond_lengths_ang": {"H": [1.09, 1.09, 1.1], "N": [1.47]}, "height_over_the_clean_face's_outermost_heavy_atom_ang": 4.4, "binding_energy_eV": {"r²SCAN": 291.74, "HSE06": 291.79, "PBEsol": 291.67}, "shifts": [{"from": "free SiH(NMe2)3's C bonded to 3 H and N", "eV": {"r²SCAN": 0.61, "HSE06": 0.65, "PBEsol": 0.56}, "initial-state_part_in_r²SCAN_eV": 1.19, "final-state_part_in_r²SCAN_eV": -0.58}], "in_r²SCAN": {"bader_charge_without_and_with_the_hole_e": [0.3, -0.79], "species'_gain_of_bader_electrons_with_the_hole": 0.1, "range_of_the_like_atoms'_initial-state_shifts_from_this_one_eV": [-0.17, 0.05], "correction_for_the_hole's_images_already_included_eV": 2.44}}, {"line": "O 1s", "atom": "O7", "which_is": "O in C4H15HfN2O3Si, bonded to Si and Hf", "atoms_like_it_with_itself": 1, "bond_lengths_ang": {"Si": [1.62], "Hf": [2.06]}, "hydrogen_bonds": ["accepted from O, 1.67 Å from the H"], "height_over_the_clean_face's_outermost_heavy_atom_ang": 1.5, "binding_energy_eV": {"r²SCAN": 536.77, "HSE06": 536.74, "PBEsol": 536.85}, "shifts": [{"from": "the substrate's own line", "eV": {"r²SCAN": -1.21, "HSE06": -1.21, "PBEsol": -1.1}, "initial-state_part_in_r²SCAN_eV": -0.61, "final-state_part_in_r²SCAN_eV": -0.6}, {"from": "free H2O's O bonded to 2 H", "eV": {"r²SCAN": -3.13, "HSE06": -3.16, "PBEsol": -3.05}, "initial-state_part_in_r²SCAN_eV": -0.02, "final-state_part_in_r²SCAN_eV": -3.11}], "in_r²SCAN": {"bader_charge_without_and_with_the_hole_e": [-1.48, -0.85], "species'_gain_of_bader_electrons_with_the_hole": 0.13, "correction_for_the_hole's_images_already_included_eV": 2.26}}, {"line": "N 1s", "atom": "N8", "which_is": "N in C4H15HfN2O3Si, bonded to 2 C, Si and Hf", "atoms_like_it_with_itself": 1, "bond_lengths_ang": {"C": [1.47, 1.47], "Si": [1.8], "Hf": [2.48]}, "height_over_the_clean_face's_outermost_heavy_atom_ang": 3.1, "binding_energy_eV": {"r²SCAN": 404.84, "HSE06": 404.92, "PBEsol": 404.94}, "shifts": [{"from": "free SiH(NMe2)3's N bonded to 2 C and Si", "eV": {"r²SCAN": 1.09, "HSE06": 1.13, "PBEsol": 1.03}, "initial-state_part_in_r²SCAN_eV": 1.85, "final-state_part_in_r²SCAN_eV": -0.76}], "in_r²SCAN": {"bader_charge_without_and_with_the_hole_e": [-1.52, -1.33], "species'_gain_of_bader_electrons_with_the_hole": 0.12, "correction_for_the_hole's_images_already_included_eV": 2.36}}, {"line": "O 1s", "atom": "O9", "which_is": "surface O bonded to H and Si, and to Hf of the species", "atoms_like_it_with_itself": 1, "bond_lengths_ang": {"H": [0.97], "Si": [1.67], "species Hf": [2.39]}, "height_over_the_clean_face's_outermost_heavy_atom_ang": 0.0, "binding_energy_eV": {"r²SCAN": 539.5, "HSE06": 539.5, "PBEsol": 539.39}, "shifts": [{"from": "the substrate's own line", "eV": {"r²SCAN": 1.53, "HSE06": 1.55, "PBEsol": 1.44}, "initial-state_part_in_r²SCAN_eV": 1.36, "final-state_part_in_r²SCAN_eV": 0.17}], "in_r²SCAN": {"bader_charge_without_and_with_the_hole_e": [-1.45, -0.86], "correction_for_the_hole's_images_already_included_eV": 2.12}}, {"line": "O 1s", "atom": "O10", "which_is": "surface O bonded to Si, and to Hf of the species", "atoms_like_it_with_itself": 1, "bond_lengths_ang": {"Si": [1.6], "species Hf": [1.96]}, "height_over_the_clean_face's_outermost_heavy_atom_ang": -0.3, "binding_energy_eV": {"r²SCAN": 536.86, "HSE06": 536.83, "PBEsol": 536.89}, "shifts": [{"from": "the substrate's own line", "eV": {"r²SCAN": -1.11, "HSE06": -1.12, "PBEsol": -1.05}, "initial-state_part_in_r²SCAN_eV": -0.54, "final-state_part_in_r²SCAN_eV": -0.57}], "in_r²SCAN": {"bader_charge_without_and_with_the_hole_e": [-1.46, -0.83], "correction_for_the_hole's_images_already_included_eV": 2.12}}], "agreement_of_the_functionals": {"shifts_whose_sign_they_agree_on": 13, "shifts_whose_sign_they_disagree_on": 0, "their_mean_span": "0.08 eV, or 6% of the shifts' mean size"}, "clean_face's_top_atoms'_binding_energies_in_r²SCAN_eV": ["O bonded to H and Si, 0.3 Å deep: 538.52", "Si bonded to 4 O, 1.4 Å deep: 108.74", "O bonded to 2 Si, 1.3 Å deep: 538.13", "Si bonded to 4 O, 1.8 Å deep: 108.64", "O bonded to 2 Si, 1.9 Å deep: 538.04", "Si bonded to 4 O, 2.3 Å deep: 108.73", "O bonded to 2 Si, 2.9 Å deep: 537.98", "Si bonded to 4 O, 2.9 Å deep: 108.63"], "structure": {"about": "In Å, with z along the outward normal. The atoms with lines are numbered, and the rest of the species and the slab's nearest atoms follow.", "cell_ang": [[12.857, 0.0, 0.0], [-2.052, 12.692, 0.0], [0.0, 0.0, 24.0]], "atoms": ["Hf1 0.00 0.00 0.00", "Si2 0.69 2.47 1.51", "O3 -1.27 -0.55 1.35", "N4 1.74 3.75 1.25", "C5 2.28 4.10 -0.06", "C6 1.13 0.22 3.12", "O7 -0.11 2.05 0.16", "N8 1.44 0.86 1.83", "O9 1.99 0.36 -1.27", "O10 -1.11 -0.12 -1.61", "O 1.14 -1.70 0.05", "H 0.90 -2.36 0.71", "H -2.19 -0.78 1.40", "H -0.15 2.76 2.70", "C 2.35 4.49 2.34", "H 3.42 4.26 2.44", "H 1.85 4.24 3.28", "H 2.25 5.57 2.18", "H 1.73 3.58 -0.85", "H 3.34 3.85 -0.15", "H 2.18 5.18 -0.24", "C 2.89 0.80 1.59", "H 0.07 0.27 3.33", "H 1.69 0.69 3.94", "H 1.41 -0.84 3.08", "H 3.21 -0.24 1.46", "H 3.16 1.37 0.70", "H 3.44 1.22 2.45", "H 2.54 -0.39 -1.01", "Si -1.44 -0.67 -3.08", "Si 2.34 1.06 -2.75", "H -1.16 3.00 -0.73", "H 1.94 -2.70 -1.04", "O 1.01 1.89 -3.07", "O -0.61 -2.04 -3.29", "O 4.09 6.33 -1.58", "O -0.96 0.44 -4.16", "O 2.56 -0.12 -3.82", "O 2.54 -3.29 -1.56", "O -1.80 3.56 -1.23", "O 3.62 2.01 -2.61", "O -2.99 -1.04 -3.33", "O -0.12 5.18 -2.59", "O 2.39 5.30 -3.32", "H 4.98 6.56 -1.29", "Si -0.19 1.86 -4.17", "Si 3.93 5.72 -3.07", "O 4.79 4.35 -3.22"]}, "run_times": ["the ground state of a slab in VASP, in PBEsol and then r²SCAN and then HSE06, with its answer to a field (137 atoms): 3,213 s on 16 vCPUs (AMD EPYC).", "a core hole of a slab in VASP, in PBEsol and then r²SCAN and then HSE06, 10 runs (137 atoms): 954 to 1,595 s each on 16 vCPUs (AMD EPYC, Intel Xeon)."]}